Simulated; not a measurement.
{"film": "amorphous In–Ga–Zn oxide (In:Ga:Zn = 1:3:2)", "defect": "two H in an oxygen vacancy", "method": "Plane-wave PAW DFT in VASP 6.6.1, with the potentials In_d, Ga_d_GW, Zn, O and H, at 450 eV, in a periodic amorphous cell of about 72 metal atoms, made self-consistent at the one k-point (¼, ¼, ¼). Each run begins with a rough one in PBEsol, which in a charged cell gives a BRMIX warning, as it starts from neutral atoms. Every run is a single point at a structure that r²SCAN relaxed in our DFT code, in a cell that a learned potential had quenched. A defect's structure is a minimum from a search about one site. It needn't be the lowest there, nor its charge the stable one. The cell has one defect for about 100 O, and a uniform background cancels any charge. Its O are matched to the perfect film's by the least movement, which also names any vacant site, and a distance from the defect is from the nearest of that site and its H. r²SCAN and LAK are meta-GGAs, and HSE06 is a screened hybrid. A quadrupole coupling, as NMR sees it, is C_Q = eQV_zz/h, where V_zz is the largest principal value in size of the electric field gradient at the nucleus, with the atoms at rest and no spin. η is that tensor's asymmetry, from 0 to 1, and near 1 the sign of C_Q means little. Q is 2.85783 for ²H, −25.58 for ¹⁷O, 772 for ¹¹⁵In, 107 for ⁷¹Ga and 122 for ⁶⁷Zn, in mb (Pyykkö, Mol. Phys. 116, 1328, 2018), the last good to 8%. The cores are frozen, so their polarisation is left out. The atoms described are any H, any hydroxyl's O, the nearest metal to any H on metal and, where electrons are trapped, the nearby metal or pair of metals whose spheres gain most s electrons in r²SCAN. Beside an H, those must also match the metals that hold the electrons in our DFT code. If that leaves no O or no metal, the most changed one is added, which is that within 4 Å whose 1s level the defect moves most, up or down. In, Ga and Zn count as bonded to O within 2.65, 2.35 and 2.5 Å, and to H within 2.45, 2.2 and 2.25, and H to O within 1.3.", "film's_making": "The film is modelled by 8 cubic, periodic and stoichiometric cells of 168 atoms, with no surface and no hydrogen of their own. A learned potential cooled each from a melt, at 10 K/ps from 1,900 to 700 K, at no pressure. r²SCAN relaxed the cells to zero pressure, though a cube keeps a shear stress of about 1 GPa, and aged them: it put a vacancy (neutral, and +2) or a proton at each O, or a hydride beside each metal atom, relaxed, undid that and relaxed again, and kept any form that was over 0.04 eV lower with no O–O or metal–metal bond. A wider search can still find lower ones. A sputtered or ALD film isn't made so, and its structure may differ.", "known_errors": "Against PySCF's r²SCAN with all electrons in 11 small molecules, the gradients at In, Ga and Zn were on average 10 to 12% too small with the usual potentials, and 2 to 4% with semicore ones, which free the next s and p shells. With either they were about 4% too small at O, and 3% too large at H. In four cells of amorphous InGaZnO₄, semicore potentials raised In's by 10%, Ga's by 9% and Zn's by 4%. No value here is corrected for that. In five defects' cells with the usual potentials, a cutoff of 600 eV or four k-points moved an element's in r²SCAN by under 1% on average. No larger cell was tried, and no second code has repeated a film.", "lab_check": "Against seven measured couplings of Zn, Ga and O in crystalline oxides and hydroxides, r²SCAN's median miss was 20%, which misses our bar of 15%, LAK's 20% and HSE06's 18%. r²SCAN's were 20 to 26% too small at three Ga, 43% at the one Zn, and up to 17% too large at three O. With semicore potentials, which we tried afterwards, its median miss was 18%. We found none at In or H, or in a film.", "series": "Quadrupole couplings: pairs of H in oxygen vacancies in amorphous In–Ga–Zn oxide (In:Ga:Zn = 1:3:2)", "cell": {"name": "cell 3, site 142", "atoms_with_no_defect": "In12 Ga36 Zn24 O96", "side_Å": 12.78, "film's_density_g/cm³": 5.48}, "charge": "+2", "hydrogen_is": "one H on metal and a hydroxyl", "metals_about_the_vacant_site_in_the_perfect_film": "In2GaZn", "atoms_within_4_Å_of_the_defect_or_described_below,_by_their_numbers_in_this_cell,_xyz_in_Å": "the vacant site: -0.17 0.09 0.13; H 167: 0.00 0.00 0.00; H 168: 1.57 -0.21 2.64; O 125: 0.91 0.06 3.29; Ga 28: -0.88 -1.44 -0.06; In 9: 1.52 0.70 -1.09; Ga 34: 1.49 1.89 3.94; O 83: 2.82 0.44 0.52; O 127: -2.58 -0.78 0.06; Ga 22: 0.48 -1.10 4.85; Zn 48: -2.50 0.95 -0.79; In 11: -0.91 1.36 2.34; O 114: -1.65 2.28 0.45; O 160: 1.76 -2.44 4.20; O 115: 1.93 -1.97 -0.32; O 152: 0.86 2.48 2.32; O 82: -0.67 -2.33 -1.63; O 149: -0.55 -2.56 1.34; O 129: 0.68 2.65 -1.16; O 104: 3.03 1.41 4.72; O 95: 0.83 0.57 -3.07; In 6: 1.39 -3.28 1.40; O 122: -2.09 0.37 -2.59; O 102: -2.38 0.00 2.66; Zn 71: 3.73 2.03 1.20; O 110: 3.41 -3.05 1.94; O 89: -1.04 0.12 4.93; Ga 31: 3.56 -1.14 -0.20; In 8: 3.94 -2.56 4.01; Ga 21: -0.79 3.66 -0.60; O 158: 1.07 -0.11 -6.38; In 5: 1.18 -3.18 -1.87; Ga 17: -3.58 -1.08 1.66; Zn 54: -1.94 -1.67 -3.00; O 116: 0.24 2.61 5.10; In 4: -0.88 1.86 -3.41; Zn 70: 3.21 0.10 6.27", "nuclei": [{"nucleus": "²H of atom 167", "is": "an H on metal", "neighbours_(and_how_many_O_each_metal_has)": "Ga at 1.69 Å (3 O), In at 1.99 Å (4 O); nearest O at 2.69 and 2.77 Å", "C_Q_MHz": {"r²SCAN": 0.062, "LAK": 0.064, "HSE06": 0.064}, "η": {"r²SCAN": 0.31, "LAK": 0.3, "HSE06": 0.32}}, {"nucleus": "²H of atom 168", "is": "a hydroxyl's H", "neighbours_(and_how_many_O_each_metal_has)": "nearest O at 0.971 and 2.54 Å; its O has Ga at 1.99 Å (5 O), Ga at 2.02 Å (4 O), In at 2.43 Å (5 O)", "C_Q_MHz": {"r²SCAN": 0.285, "LAK": 0.285, "HSE06": 0.286}, "η": {"r²SCAN": 0.02, "LAK": 0.03, "HSE06": 0.02}}, {"nucleus": "¹⁷O of atom 125", "is": "a hydroxyl's O", "neighbours_(and_how_many_O_each_metal_has)": "Ga at 1.99 Å (5 O), Ga at 2.02 Å (4 O), In at 2.43 Å (5 O); H at 0.971 Å", "from_the_defect_Å": 0.97, "in_the_perfect_film": "Ga at 1.86 Å (5 O), Ga at 1.87 Å (4 O), In at 2.18 Å (5 O)", "moved_from_there_Å": 0.1, "in_the_perfect_film_in_r²SCAN": {"C_Q_MHz": 4.54, "η": 0.33}, "C_Q_MHz": {"r²SCAN": -6.41, "LAK": -6.61, "HSE06": -6.42}, "η": {"r²SCAN": 0.26, "LAK": 0.22, "HSE06": 0.28}}, {"nucleus": "⁷¹Ga of atom 28", "is": "the nearest metal to an H on metal", "neighbours": "O at 1.82, 1.83 and 1.83 Å; H at 1.69 Å; nearest metal Zn at 2.98 Å", "from_the_defect_Å": 1.69, "in_the_perfect_film": "O at 1.82, 1.83, 1.85 and 1.85 Å; nearest metal Zn at 2.87 Å", "moved_from_there_Å": 0.16, "in_the_perfect_film_in_r²SCAN": {"C_Q_MHz": 10.9, "η": 0.61}, "C_Q_MHz": {"r²SCAN": 16.3, "LAK": 16.2, "HSE06": 17.2}, "η": {"r²SCAN": 0.35, "LAK": 0.34, "HSE06": 0.32}}], "other_atoms_within_4_Å": {"columns": "the atom (and its neighbours), its distance from the defect in Å, C_Q in MHz in the perfect film in r²SCAN, the same here in r²SCAN, LAK and HSE06, and η here in r²SCAN", "rows": ["In 9 (4 O and 1 H, was 5 O) 1.99 244 -303 -301 -326 0.02", "Ga 34 (4 O) 2.47 -17.5 37.1 37.5 38.5 0.71", "O 83 (InGaZn) 2.54 5.97 5.01 4.69 5.21 0.19", "O 127 (Ga2Zn) 2.56 3.84 4.47 4.15 4.65 0.31", "Ga 22 (5 O) 2.62 23.3 16.2 16.1 16.7 0.65", "Zn 48 (4 O, was 5 O) 2.65 21.7 27.1 27.4 27.3 0.17", "In 11 (5 O) 2.65 183 -425 -422 -453 0.61", "O 114 (InGa2Zn) 2.65 -1.96 -1.51 -1.46 -1.62 0.62", "O 160 (InGa2) 2.73 3.15 3.89 3.65 4.11 0.59", "O 115 (In2Ga) 2.77 3.99 3.41 3.18 3.53 0.79", "O 152 (InGaZn) 2.80 4.77 5.47 5.19 5.67 0.52", "O 82 (InGaZn) 2.92 4.57 4.85 4.49 5.09 0.66", "O 149 (InGaZn) 2.94 4.73 4.72 4.38 4.90 0.37", "O 129 (InGa2) 2.97 3.54 4.06 3.77 4.30 0.14", "O 104 (Ga2Zn) 3.01 4.82 4.91 -4.55 5.16 0.96", "O 95 (In2GaZn) 3.23 -2.54 -2.75 -2.61 -2.86 0.14", "In 6 (5 O) 3.31 -258 205 201 216 0.97", "O 122 (InZn3) 3.34 -3.07 -2.84 -2.64 -2.99 0.44", "O 102 (InGa2) 3.36 4.97 5.20 4.72 5.49 0.88", "Zn 71 (4 O) 3.43 32.6 32.5 33.3 32.8 0.30", "O 110 (In2Ga) 3.45 4.68 4.71 4.46 4.89 0.23", "O 89 (Ga3) 3.49 5.57 4.40 4.19 4.52 0.23", "Ga 31 (4 O) 3.59 -13.7 -19.2 -19.3 -20.0 0.33", "In 8 (6 O) 3.61 261 231 227 243 0.82", "Ga 21 (4 O) 3.69 -17.7 -18.3 -18.5 -19.4 0.35", "O 158 (Ga2Zn2) 3.79 3.06 2.82 2.74 2.89 0.89", "In 5 (5 O) 3.88 -231 -254 -251 -268 0.35", "Ga 17 (5 O) 3.91 -11.1 -12.7 -12.6 -13.2 0.59", "Zn 54 (5 O) 3.94 9.3 10.3 10.5 10.7 0.69", "O 116 (Ga2Zn) 3.98 4.38 4.51 4.25 4.68 0.44", "In 4 (5 O) 3.98 -118 -91 -91 -98 0.20", "Zn 70 (5 O) 3.99 16.9 15.6 16.0 16.3 0.22"]}, "run_times": ["r²SCAN ground state, with core levels and field gradients, in VASP, 2 runs (168 to 169 atoms): 678 to 757 s each on 16 vCPUs (AMD EPYC).", "LAK ground state, with core levels and field gradients, in VASP (169 atoms): 616 s on 16 vCPUs (AMD EPYC).", "HSE06 ground state, with core levels and field gradients, in VASP (169 atoms): 2,346 s on 16 vCPUs (AMD EPYC)."]}